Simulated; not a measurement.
{"formula": "Bi5Nb3O15", "space_group": "Pnc2", "property": "band gap", "method": {"name": "HSE06, without phonons or spin–orbit coupling, but for the values that name the coupling", "program": "dft", "known_error": "In our tests on 25 oxides of early transition metals to which it gave 2 to 4 eV, HSE06 missed the measured gap, mostly an edge of absorption, by 0.4 eV on average, and was usually too wide."}, "notes": ["The change that spin–orbit coupling makes to the gap is from HSE06 made self-consistent with it.", "Coordinates of k are in the reciprocal axes of the conventional cell.", "The remaining notes are on the crystal's structure and ground state.", "A crystal with this formula and space group has been made, but this one began from another, predicted structure, and needn't have the same arrangement of atoms."], "structure": {"cell": {"a": 21.429, "b": 5.459, "c": 5.53}, "sites": [["Bi", "2a", 0, 0, 0], ["Bi", "4c", 0.257, 0.0097, 0.0581], ["Bi", "4c", 0.3765, 0.5207, 1.0155], ["Nb", "2b", 0.5, 0, 0.0751], ["Nb", "4c", 0.1093, 0.0004, 0.5808], ["O", "2a", 0, 0, 0.6177], ["O", "4c", 0.0885, 0.2447, 0.8528], ["O", "4c", 0.0904, 0.7288, 0.3682], ["O", "4c", 0.1919, 0.0082, 0.5864], ["O", "4c", 0.3063, 0.7495, 0.3251], ["O", "4c", 0.3084, 0.2444, 0.3134], ["O", "4c", 0.4117, 0.5922, 0.6356], ["O", "4c", 0.4804, 0.2459, 0.3635]], "relaxed_in": "r²SCAN+rVV10", "starting_structure": "a calculated one from the Alexandria database"}, "values": {"band_gap_eV": 2.56, "gap_type": "direct", "valence_top_at": "Γ", "conduction_bottom_at": "Γ", "least_direct_gap_eV": 2.56, "band_gap_with_spin_orbit_eV": 2.67, "least_direct_gap_with_spin_orbit_eV": 2.67}, "ground_state": {"method": "r²SCAN+rVV10", "program": "dft", "energy_above_hull_meV_per_atom": 14, "band_gap_eV": 1.72, "band_gap_with_spin_orbit_eV": 1.81, "magnetic_order": "none"}, "notes_on_the_results": {"notes": ["The conduction bands are as low at the zone-boundary point k = (0.5, 0, 0), to within 0.01 eV."]}, "run_times": {"this_property": ["HSE06 single point with band energies (46 atoms, 18 k-points, bands at 7 k-points): 78 s on 32 vCPUs (AMD EPYC).", "HSE06 single point with band energies (46 atoms, 9 k-points, bands at 1 k-point): 48 s on 16 vCPUs (AMD EPYC).", "HSE06+SOC single point with band energies (46 atoms, 9 k-points, bands at 1 k-point): 3.9 min on 32 vCPUs (AMD EPYC).", "Together these used 3.0 vCPU-hours."]}}